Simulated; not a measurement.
{"formula": "LaY3O6", "space_group": "C2", "property": "point defect", "of": {"defect": "O vacancy", "site": ["O", "4c", 0.1056, 0.4049, 0.7045]}, "method": {"name": "r²SCAN supercell at one k-point, searched from several starting structures in PBEsol, corrected for its size, and set against HSE06's band edges", "program": "VASP 6.6.1, with our DFT code for the band edges and the permittivity, and pydefect 0.10.1 for the correction", "known_error": "Seven anion vacancies' levels were 0.6 eV from measured ones on average; formation energies were 0.5 eV off for Schottky and Frenkel pairs, nearly all in halides, and a like calculation of neutral oxygen vacancies was 0.8 eV off."}, "notes": ["The remaining notes are on the crystal's structure and ground state.", "The gap in r²SCAN is typically 20 to 30% too narrow, by our tests."], "caution": "Some of these results are doubtful; see the notes after them.", "structure": {"cell": {"a": 15.293, "b": 10.789, "c": 10.785, "beta": 134.85}, "sites": [["La", "2a", 0, 0, 0], ["La", "2a", 0, 0.4939, 0], ["La", "4c", 0.03, 0.7764, 0.2831], ["Y", "2b", 0, 0.0609, 0.5], ["Y", "2b", 0, 0.5543, 0.5], ["Y", "4c", 0.0344, 0.2758, 0.7812], ["Y", "4c", 0.2415, 0.2789, 0.7386], ["Y", "4c", 0.2485, 0.5261, 0.9667], ["Y", "4c", 0.2487, 0.0262, 0.5339], ["Y", "4c", 0.2497, 0.2742, 0.249], ["O", "4c", 0.1056, 0.4049, 0.7045], ["O", "4c", 0.114, 0.1517, 0.0087], ["O", "4c", 0.1152, 0.1755, 0.4747], ["O", "4c", 0.1156, 0.9096, 0.5266], ["O", "4c", 0.1232, 0.3699, 0.2684], ["O", "4c", 0.1227, 0.6482, 0.2189], ["O", "4c", 0.123, 0.6698, 0.7568], ["O", "4c", 0.1317, 0.8761, 0.993], ["O", "4c", 0.1519, 0.1361, 0.7811], ["O", "4c", 0.1534, 0.6302, 0.5256], ["O", "4c", 0.1565, 0.4112, 0.0219], ["O", "4c", 0.1591, 0.9171, 0.2917]], "relaxed_in": "r²SCAN", "starting_structure": "a guess, made by putting other elements into another crystal's structure, and relaxing or resizing it with learned potentials"}, "values": {"host_band_gap_eV": 5.19, "stable_charges": [2, 1, 0], "further_charges_may_be_stable": true, "transition_levels": [{"charges": "+2/+1", "above_valence_band_eV": 2.98, "below_conduction_band_eV": 2.21}, {"charges": "+1/0", "above_valence_band_eV": 4.08, "below_conduction_band_eV": 1.12}], "formation_energy_with_fermi_level_at_valence_band_top_eV": {"+2": -6.31, "+1": -3.33, "0": 0.74}, "formation_energy_with_fermi_level_in_mid_gap_eV": -1.12, "growth_for_these_energies": {"favours_the_defect": "most", "chemical_potentials_from_elements_at_0_K_eV": {"O": -6.14}, "in_equilibrium_with": ["the phases into which the crystal would decompose, in its place", "elemental La", "solid La₂O₃ from the Materials Project"]}, "opposite_growth": {"chemical_potentials_from_elements_at_0_K_eV": {"O": -1.1}, "in_equilibrium_with": ["the phases into which the crystal would decompose, in its place", "O₂ gas at 1000 K and 1 bar"], "adds_to_formation_energy_eV": 5.04}, "unpaired_electrons": {"+2": 0, "+1": 1, "0": 0}, "capture_of_a_carrier": {"charge_before": 1, "captures": "hole", "zero_phonon_line_eV": 2.98, "relaxation_energy_eV": 0.93, "mean_phonon_energy_meV": 49, "huang_rhys_factor": 19.1, "classical_barrier_to_nonradiative_capture_eV": 1.12, "emission_peak_if_radiative_eV": 2.04, "emission_width_at_300_K_eV": 0.59}}, "ground_state": {"method": "r²SCAN", "program": "our DFT code", "energy_above_hull_meV_per_atom": 22, "magnetic_order": "none"}, "notes_on_the_results": {"notes": ["Charges from +2 to 0 were calculated, in a supercell of 80 atoms whose images lie 10.8 Å apart. There, at one mean-value k-point, away from Γ, VASP relaxed eight defect structures with PBEsol, and then, with r²SCAN, the best at each charge that the defect held. A relaxation stops, often at its first step in the second functional, once it is predicted to gain under 4 meV more in the first or 8 meV in the second, and that gain is counted. One that runs out of steps may have up to 50 meV left. The size correction (after Kumagai and Oba) uses a static permittivity of 14.0 to 14.2 by axis. Of three sites it is on the one that is lowest at a charge of +2, by 0.00 and 0.08 eV in PBEsol. Its other charges were started only there, and on another site its levels may differ. Of the twelve sites that O has, only three were calculated.", "Aligned by the mean electrostatic potential, HSE06's valence-band top lies 0.72 eV below r²SCAN's, and its conduction-band bottom 0.29 eV above r²SCAN's, whose gap is 4.18 eV with the supercell's settings. Unless it is said below, a deep level stays put while those edges move, so its depth changes by that edge's shift.", "At a charge of +2, its 4 nearest Y (at first 2.25 to 2.40 Å away) move about 0.2 Å outwards. At a charge of +1, with one unpaired electron and 63% of the atoms' spin on three Y, its 4 nearest Y (at first 2.25 to 2.40 Å away) move about 0.1 Å outwards. At a charge of 0, its 4 nearest Y (at first 2.25 to 2.40 Å away) move about 0.05 Å outwards.", "These energies put the crystal 22 meV per atom above its competing phases of other formulas, which is within the functional's error, so it is taken as level with them, which narrows the chemical potentials' range or fixes them.", "At a charge of +1 the defect can capture a hole from the valence-band top, which frees 2.98 eV. The atoms then move, by 2.2 amu^½ Å in mass-weighted distance, and give 0.93 eV to phonons, so the emission peaks at 2.04 eV. Of that relaxation, 0.32 eV is the correction for the cell's size, mostly for the ions' polarisation beyond it. The motion and its forces are only those within the cell. By the forces that set off that motion, the phonons' mean energy is 49 meV, and so the Huang–Rhys factor is 19. That makes the band 0.50 eV wide at half its height in the cold, and 0.59 eV at 300 K. The two states' parabolas cross 1.1 eV up, which is the classical barrier to capture without light. Any error in HSE06's gap passes into these energies. Stiff modes rule the phonons' mean energy, so the Huang–Rhys factor is a lower bound. The hole is taken from its band's edge, though by this method it first traps itself in this crystal, by 0.58 eV, which would lower the zero-phonon line by as much. In our tests in GaN, this method's emission peaks were 0.15 to 0.9 eV too low.", "Much of the conduction-band bottom lies on La, whose 4f levels r²SCAN misplaces, so the defect's levels are less sure than usual. No run was made at a negative charge, since the search stops where PBEsol shows no level of the defect's own for more electrons, so such a state isn't ruled out.", "O₂ is taken as no richer than at 1000 K and 1 bar, and all else is at 0 K. With the Fermi level less than 3.33 eV above the valence-band top its energy is below zero, so it would form until it had pushed the Fermi level back.", "HSE06 often makes so wide a gap too narrow, by a few tenths of an eV or, in the widest, by over 2 eV, so levels may lie further from one edge or both than is given, and one just inside the true gap may be missed. The edges' error also passes into the formation energies of charged states, and of those with a shallow or localised carrier."]}, "run_times": {"this_property": ["Our DFT code, r²SCAN single point (40 atoms, 24 k-points): 25 s on 16 vCPUs (Intel Xeon).", "Our DFT code, HSE06 single point with band energies (40 atoms, 2×2×2 k-mesh, bands at 1 k-point): 6.3 min on 16 vCPUs (Intel Xeon).", "Our DFT code, r²SCAN single point with band energies (40 atoms, 3×3×3 k-mesh, bands at 4 k-points): 33 s on 16 vCPUs (Intel Xeon).", "Our DFT code, r²SCAN DFPT Γ-point phonons, permittivity and Born charges with their ground state (40 atoms, 24 k-points, further k-points of its own for the field's response): 4.6 min on 16 vCPUs (AMD EPYC).", "pydefect, finite-size charge corrections, 10 runs: 2 to 3 s each on 4 vCPUs, summing to 23 s.", "Its runs, timed or not, include those on the perfect crystal, and any on an element, but not those behind its hull of competing phases."]}}